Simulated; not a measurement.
{"formula": "Mg2PdSi2", "space_group": "C2/m", "property": "Bader charges", "method": {"name": "r²SCAN, with Bader's analysis of the density", "program": "our DFT code", "known_error": "In our tests on over 100 crystals, our DFT code's and VASP's mean charges of an element differed by 0.01 e in the median, and by about 0.3 e at most, in perchlorates, where our DFT code's match a calculation with all the electrons."}, "notes": ["Sites are numbered by element in the order of the structure's list, and are given only where an element's atoms differ by 0.05 e or more.", "A Bader charge is not an oxidation state: in a salt it's usually smaller, and in an alloy it also counts how the atoms share the space.", "Our own script averages the atoms' charges, and gives any maximum of the density on a bond between two like atoms of a non-metal or metalloid to those atoms.", "Electrons between the atoms, as in an electride, count as an atom's unless the density has a maximum there."], "structure": {"cell": {"a": 9.704, "b": 4.122, "c": 9.578, "beta": 116.66}, "sites": [["Mg", "4i", 0.0025, 0, 0.3216], ["Mg", "4i", 0.1908, 0, 0.1071], ["Pd", "4i", 0.2759, 0, 0.6488], ["Si", "4i", 0.365, 0, 0.4402], ["Si", "4i", 0.4781, 0, 0.1115]], "relaxed_in": "r²SCAN", "starting_structure": "a calculated one from the Open Quantum Materials Database"}, "values": {"mean_charges_e": {"Mg": 1.61, "Pd": -1.48, "Si": -0.87}, "charges_of_unlike_sites_e": {"Si1": -0.25, "Si2": -1.49}, "mean_basin_volumes_Å3": {"Mg": 6.3, "Pd": 24.4, "Si": 24.3}}, "ground_state": {"method": "r²SCAN", "program": "our DFT code", "energy_above_hull_meV_per_atom": 21, "magnetic_order": "none"}, "run_times": {"this_property": ["Our DFT code, r²SCAN single point with Bader charges (10 atoms, 540 k-points): 11 s on 16 vCPUs (AMD EPYC)."]}}